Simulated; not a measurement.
{"formula": "Tl2Hg2PdCl8", "space_group": "C2/m", "property": "lattice thermal conductivity", "of": {"temperature_K": 600}, "method": {"name": "the phonons' Boltzmann equation with three-phonon, four-phonon and isotope scattering, and wave-like tunnelling between branches, on forces from r²SCAN+rVV10", "program": "The DFT code, phono3py 4.13 and FourPhonon 1.3, with our own scripts for the force constants", "known_error": "In our tests near 300 K, some in PBEsol, crystals that were too anharmonic for this method or had imaginary modes came out at 0.3 to 4 times the measured value."}, "notes": ["Wavevectors q are in the reciprocal axes of the conventional cell.", "The vibrations are calculated without spin–orbit coupling, which can shift them with such heavy atoms.", "The remaining notes are on the crystal's structure and ground state.", "In our tests on compounds of Rh, Ir, Pd, Pt or Au with oxygen or a halogen, the gap in r²SCAN+rVV10 was typically 30 to 50% narrower than HSE06's, which may itself be too wide."], "caution": "Some of these results are doubtful; see the notes after them.", "values": {"conductivity_W_per_m_K": null}, "structure": {"cell": {"a": 11.287, "b": 6.633, "c": 9.571, "beta": 108.74}, "sites": [["Tl", "4i", 0.3983, 0, 0.1663], ["Hg", "4i", 0.134, 0, 0.4029], ["Pd", "2a", 0, 0, 0], ["Cl", "4i", 0.0849, 0, 0.6959], ["Cl", "4i", 0.3517, 0, 0.5068], ["Cl", "8j", 0.138, 0.2431, 0.1305]], "relaxed_in": "r²SCAN+rVV10", "starting_structure": "a measured one from the Crystallography Open Database"}, "ground_state": {"method": "r²SCAN+rVV10", "program": "dft", "energy_above_hull_meV_per_atom": 0, "magnetic_order": "none"}, "notes_on_the_results": {"notes": ["The conductivity isn't settled, since in displacements as large as thermal motion's at 600 K the cubic forces are 31.4% of the harmonic ones, and we trust force constants of the lattice at rest only up to 30%. The fitted force constants give no imaginary phonon.", "Its phonons' widths are on average 42.0% of their frequencies, counting none as over 100%, where we trust this perturbation theory only up to 8%. Without four-phonon scattering, whose calculated rates are unsure once they are so high, the mean width would be 14.5%. The solution itself came to 0.22 W/(m K), as a mean over directions. That and the figures below may be far off, and count as no values. In our tests, crystals that were too anharmonic mostly came out at 0.4 to 0.9 times their measured conductivities, but CuI at 4 times. The force constants were fitted to the forces in 108 randomly displaced supercells, with Born charges found by perturbation theory with r²SCAN.", "By direction, the solution came to 0.27 W/(m K) along a, 0.19 along b and 0.15 along c, and its principal values are 0.15, 0.19 and 0.31. The lowest lies 11° from c.", "The heat capacity is 1.57 MJ/(m³ K). In displacements as large as classical thermal motion's, the cubic forces are 31% of the harmonic ones. The strongest bonds set that figure, which says little of a loosely held atom. Over all the modes, most of which carry little heat, the phonons' widths are on average 42.0% of their frequencies, and would be 14.5% without four-phonon scattering. Four-phonon collisions make 53% of the scattering of those that carry the heat.", "Half of the heat is carried by phonons below 22 cm⁻¹, and nine tenths below 188, in a spectrum that reaches 347 and whose widest gap runs from 200 to 271. Half is carried by free paths of over 0.63 nm, in modes that hold 1.1% of the heat capacity. Half is carried by phonons that are faster than 1.1 km/s, and half by those that live longer than 0.67 ps. These medians follow whichever modes still carry the heat, so more scattering can raise them. Those figures are of the mean over directions. In the worst one, half of the heat is carried by modes that hold 0.13% of the heat capacity, and the carriers' velocities have a median component that way of 0.85 km/s, and their lifetimes a median of 2.5 ps. In the best, those are 0.18%, 0.91 km/s and 2.0 ps.", "By frequency, in steps of 50 cm⁻¹ from zero, the shares of the heat are 64, 14, 6, 10, 0 and 2%, with 4% above 300. By branch, counted from the lowest at each wavevector, the first 6 carry 7, 27, 20, 2, 1 and 2%, and the other 33 together 41%.", "These are the 8 modes with the largest shares of the heat on this mesh of 630 wavevectors, each with its number of equivalent wavevectors, its frequency, speed and lifetime, and their joint share: branch 2 at q = (0, 0, 1/7), ×2, 7 cm⁻¹, 1.5 km/s, 20 ps, 6.2%; branch 3 at q = (0, 0, 1/7), ×2, 12 cm⁻¹, 2.2 km/s, 8.4 ps, 5.5%; branch 3 at q = (1/5, 0, −1/7), ×2, 17 cm⁻¹, 2.5 km/s, 5.8 ps, 5.5%; branch 3 at q = (1/5, 0, 0), ×2, 18 cm⁻¹, 2.8 km/s, 2.9 ps, 3.5%; branch 2 at q = (1/5, 0, −1/7), ×2, 10 cm⁻¹, 1.4 km/s, 6.7 ps, 2.1%; branch 2 at q = (0, 1/9, 1/7), ×4, 10 cm⁻¹, 1.3 km/s, 4.4 ps, 1.8%; branch 2 at q = (1/5, 1/9, −1/7), ×4, 12 cm⁻¹, 1.3 km/s, 3.7 ps, 1.6%; branch 3 at q = (0, 1/9, 0), ×2, 13 cm⁻¹, 2.1 km/s, 2.1 ps, 1.4%. The modes nearest Γ also stand for the longer waves that the mesh misses, so their shares, and those of the lowest frequencies, depend on the mesh. The four-phonon rates are sampled at random, so the lifetime and share of a mode that is scattered mostly that way can be far off.", "It would be 43% higher without four-phonon scattering, the same with one isotope of each element, and the same by relaxation times, which treat every collision as resisting the flow. Tunnelling between modes gives 78% of it, or 0.17 W/(m K), which is left out of the shares of the heat above. Our own correction for the longest sound waves, which phono3py's mesh samples poorly, gives 3% of the conductivity. In grains of 100 nm, whose walls scatter every phonon, it is 0.21 W/(m K), or 95% as much. That includes 0.17 W/(m K) of tunnelling, which was calculated again with the walls' scattering added to the modes' widths. Of the heat in those grains, tunnelling aside, half is carried below 25 cm⁻¹ and nine tenths below 188, and the lowest three branches carry 52%. With tunnelling, the conductivity within such a grain is 0.27 W/(m K) along a, 0.19 along b and 0.15 along c. Tunnelling isn't calculated again for the mean values without four-phonon scattering and with one isotope of each element, but is held at 0.17 W/(m K).", "By the fitted force constants, the lowest optical mode at Γ is 25 cm⁻¹, moving the atoms mostly along b, with 91% of its kinetic energy on Hg; and the lowest mode of the waves that double the cell, at q = (0, 0, 1/2), is 11 cm⁻¹, moving the atoms mostly along b, with 40% of its kinetic energy on Hg, 38% on Tl and 16% on Cl. Under 40 cm⁻¹ the fit can be off by tens of cm⁻¹, and can hide a weak instability. A mode can be low because its atoms are heavy, so these shares needn't show which atom is held most loosely.", "At 600 K its phonons are strongly damped. Heat then also shifts their frequencies, which is left out, and can change the value by a third or more.", "A separate calculation of its harmonic spectrum, by frozen waves, found no imaginary mode at its own wavevectors."]}, "run_times": {"this_property": ["Drawing of randomly displaced supercells: 2 s on 4 vCPUs (AMD EPYC).", "r²SCAN+rVV10 single point, 112 runs: from 8 s (39 atoms, 2×2×2 k-mesh) to 34 s (65 atoms, 12 k-points) on 16 vCPUs (AMD EPYC), summing to 30 min.", "r²SCAN DFPT permittivity and Born charges with their ground state (13 atoms, 48 k-points, further k-points of its own for the field's response): 27 s on 16 vCPUs (AMD EPYC).", "phono3py and FourPhonon, phonon Boltzmann transport with three-phonon scattering and randomly sampled four-phonon processes, after a fit of force constants to given forces (13 atoms, 630 three-phonon q-points): 8.9 min on 16 vCPUs (Intel Xeon).", "Together these used 10 vCPU-hours."]}}